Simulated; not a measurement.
{"formula": "La3RhSi2", "space_group": "Pnma", "property": "orbital make-up of the electronic states", "method": {"name": "r²SCAN, with Löwdin's projections of the states", "program": "our DFT code", "known_error": "In our tests on 61 crystals, our DFT code and VASP agreed within 0.05 eV on a centre and 1 point on a share nine times in ten, but another choice of orbitals often changes a share by 10 to 60% of itself, and typically moves a centre by 0.1 eV, or by 0.3 for an early metal's d and 0.7 for a metal's p."}, "notes": ["Our DFT code projects the states on free atoms' orbitals, made orthogonal by Löwdin's method, and our own script averages over energy, so counts and shares are approximate.", "A shell's centre is the mean energy of the middle 80% of its filled states, over all its element's atoms, and its marks are the means around their 10% and 90% points. Its count includes its share of the bonds, so a formally empty shell has one too.", "Energies are from the Fermi level, and states are counted down to −12 eV, or −17 for La 5d and Si 3p. A shell may have gaps between its marks, so its centre is a mean and needn't be a level. Weight in a distant band can pull a mark far out, and the centre too.", "Densities of states are of both spins, and are converged to about 5%, except beside narrow peaks and in dips. Those at the Fermi level are averaged over about 0.1 eV, so beside a steep edge they take in its tail.", "The rest of the states lies in shells that aren't named, such as most elements' outer s, or in no orbital, as between the atoms. Most metals' empty p shells aren't projected on, so their neighbours' counts and shares take in part of that weight.", "The d shell of La is wide enough to take in part of the neighbours' states, so its weight in the filled states and at the Fermi level can be too high.", "The f shell of La is empty in the free atom, so its count is mixed in from other states, and its weight in the filled states and at the Fermi level depends much on the projection."], "structure": {"cell": {"a": 12.226, "b": 4.41, "c": 11.64}, "sites": [["La", "4c", 0.0561, 0.25, 0.1244], ["La", "4c", 0.2209, 0.25, 0.7997], ["La", "4c", 0.3817, 0.25, 0.0534], ["Rh", "4c", 0.1275, 0.25, 0.3599], ["Si", "4c", 0.2998, 0.25, 0.4922], ["Si", "4c", 0.4773, 0.25, 0.8133]], "relaxed_in": "r²SCAN", "starting_structure": "a calculated one from the Alexandria database"}, "values": {"filled_shells": {"La 5d": {"electrons_per_atom": 2.1, "centre_eV": -2.05, "lower_mark_eV": -5.9, "upper_mark_eV": -0.5}, "La 4f": {"electrons_per_atom": 0.2, "centre_eV": -1.52, "lower_mark_eV": -4.0, "upper_mark_eV": -0.4}, "Rh 4d": {"electrons_per_atom": 8.3, "centre_eV": -2.66, "lower_mark_eV": -3.6, "upper_mark_eV": -1.1}, "Si 3p": {"electrons_per_atom": 3.0, "centre_eV": -1.86, "lower_mark_eV": -3.5, "upper_mark_eV": -0.5}}, "states_at_the_fermi_level_per_eV_per_atom": 0.22, "mean_states_per_eV_per_atom_in_ranges_from_the_fermi_level": {"−1.5 to 0 eV": 0.85, "−0.3 to 0 eV": 0.28, "0 to 0.3 eV": 0.63, "0 to 1.5 eV": 0.85}, "shares_at_the_fermi_level_percent": {"La 5d": 54, "Si 3p": 20, "Rh 4d": 10, "La 4f": 7, "the rest": 9}, "states_at_the_fermi_level_per_eV_per_atom_of_its_element": {"La 5d": 0.24, "La 4f": 0.031, "Rh 4d": 0.13, "Si 3p": 0.13}}, "ground_state": {"method": "r²SCAN", "program": "our DFT code", "energy_above_hull_meV_per_atom": 0, "magnetic_order": "none"}, "notes_on_the_results": {"notes": ["Within 1.5 eV of the Fermi level the density of states, per eV and atom and averaged over about 0.1 eV, is highest (1.24) at −1.00 eV. It stays above half of that from −1.73 to −0.33 eV, which reaches beyond those 1.5 eV. Within 1.5 eV of the Fermi level it is lowest (0.19) at −0.05 eV."]}, "run_times": {"this_property": ["Our DFT code, r²SCAN single point with density of states (24 atoms, 72 k-points, 540-point k-mesh for the density of states): 3.6 min on 16 vCPUs (Intel Xeon)."]}}